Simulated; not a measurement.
{"formula": "LaScNi2Ga2", "space_group": "P-3m1", "property": "surface energy and work function", "of": {"face": "(0 0 0 1)", "termination": "half a plane of La, with NiGa at 2.15 Å beneath it as cut"}, "method": {"name": "r²SCAN on a slab", "program": "dft", "known_error": "In our r²SCAN tests, work functions were 0.2 eV too low on average and up to 0.7 (37 faces of 16 crystals), and five elements' mean surface energies within 21% of measurement; compounds' are untested."}, "notes": ["The slab has no spin, so any moment that Ni would take up at the face is left out.", "The surface stress is rough: in our test on one face of a metal, it went from 0.8 to 1.9 N/m with the mesh and the thickness.", "The cut leaves half of one plane on each side, and a face that ends in a whole plane can have very different values.", "The cut breaks 19.0 La–Ga (3.26 Å), 19.0 La–Ni (3.30 Å) and 6.3 La–Sc (3.48 Å) bonds per nm², for the two new faces together.", "The slab is bare and stoichiometric. A learned potential (PET-OMat) chose its cut and starting positions, from which r²SCAN relaxed it. A reconstruction may have been missed, and no other thickness was tried."], "values": {"surface_energy_J_per_m2": 1.21, "work_function_eV": 2.01, "tensile_surface_stress_averaged_over_directions_N_per_m": 0.8, "outer_atoms_move_out_from_slab_middle_A": {"La": -0.41}}, "structure": {"cell": {"a": 4.274, "c": 6.969}, "sites": [["La", "1a", 0, 0, 0], ["Sc", "1b", 0, 0, 0.5], ["Ni", "2d", "1/3", "2/3", 0.3138], ["Ga", "2d", "1/3", "2/3", 0.6953]], "relaxed_in": "r²SCAN", "starting_structure": "a calculated one from the Alexandria database", "slab": {"atoms": 24, "thickness_A": 13.9, "surface_cell": {"a": 4.27, "b": 7.4, "gamma": 90.0}}}, "ground_state": {"method": "r²SCAN", "program": "dft", "energy_above_hull_meV_per_atom": 32, "magnetic_order": "none"}, "notes_on_the_results": {"notes": ["Another cut of this face gives 1.22 J/m², as the mean of its two sides."]}, "run_times": {"this_property": ["The learned potential PET-OMat, first guess at the structure, which DFT may not use (6 atoms): 10 s on 4 vCPUs (AMD EPYC).", "The learned potential PET-OMat, screening and relaxations of candidate slabs, 4 runs (at most 112 atoms): from 40 s (1 face) to 5.2 min (12 faces) on 16 vCPUs, summing to 7.6 min.", "r²SCAN relaxation in a fixed cell, 6 runs (cell with vacuum): from 16 s (12 atoms, 81 k-points, 8 steps) to 2.9 min (30 atoms, 45 k-points, 6 steps) on 16 vCPUs, summing to 10 min.", "r²SCAN single point, 4 runs: from 22 s (6 atoms, 1,690 k-points) to 1.9 min (6 atoms, 1,872 k-points) on 4 vCPUs (Intel Xeon), summing to 4.4 min.", "r²SCAN single point, 8 runs: from 52 s (12 atoms, 1,040 k-points) to 3.3 min (48 atoms, 52 k-points, cell with vacuum) on 16 vCPUs, summing to 12 min.", "Together these used 8.4 vCPU-hours.", "These runs were for 6 cuts of its faces together."]}}